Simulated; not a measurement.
{"formula": "EuRhIn", "space_group": "Pnma", "property": "plasma frequency and Fermi velocity", "method": {"name": "r²SCAN", "program": "The DFT code and BoltzTraP2 26.3.1", "known_error": "In our tests on 28 metals, its plasma frequencies missed the measured ones by 13% in the median and were mostly too high, most of all in the magnets Fe and FeSn, at 1.7 and 2.6 times the measured."}, "notes": ["BoltzTraP2 interpolated the bands from 900 irreducible k-points. The sums over the Fermi surface are at 300 K, without spin–orbit coupling. The plasma frequency is Drude's, unscreened. All electrons are taken to have one mean free path λ, which isn't calculated. Correlations that make electrons heavier are left out.", "These are the figures of the magnetic order that is given, and can change much with that order.", "The remaining notes are on the crystal's structure and ground state.", "r²SCAN puts Eu's filled 4f levels too high, which narrows the gap of a compound of divalent Eu or closes it, and its volume can be 5% too small.", "r²SCAN can choose the wrong magnetic order in a metal."], "caution": "The crystal's structure or ground state is in some doubt; see the notes after the results.", "structure": {"cell": {"a": 7.371, "b": 4.327, "c": 8.475}, "sites": [["Eu", "4c", 0.0295, 0.25, 0.1769], ["Rh", "4c", 0.2715, 0.25, 0.8722], ["In", "4c", 0.1444, 0.25, 0.5628]], "relaxed_in": "r²SCAN", "starting_structure": "a calculated one from the Materials Project"}, "values": {"plasma_frequency_eV": 3.32, "rms_fermi_velocity_1e5_m_per_s": 3.48, "resistivity_times_mean_free_path_1e-16_ohm_m2": 18.0, "lowest_plasma_frequency_eV": 3.0, "highest_plasma_frequency_eV": 3.74, "resistivity_times_mean_free_path_along_best_axis_1e-16_ohm_m2": 13.8, "resistivity_times_mean_free_path_along_worst_axis_1e-16_ohm_m2": 22.4, "spin_polarisation_of_current_percent": -37}, "ground_state": {"method": "r²SCAN", "program": "dft", "energy_above_hull_meV_per_atom": 0, "magnetic_order": "ferromagnetic"}, "notes_on_the_results": {"notes": ["The plasma frequency is 3.74 eV along b, 3.18 along a and 3.00 along c, with a root mean square of 3.32.", "The resistivity times λ is 13.8 × 10⁻¹⁶ Ω m² along b, 20.3 along a and 22.4 along c, with a harmonic mean of 18.0.", "The mean plasma frequency is 1.86 eV for the majority spin and 2.76 eV for the minority spin, which add in squares. In these sums the two spins have 0.56 and 0.22 states per eV and atom, with root-mean-square velocities of 2.30 and 5.41 × 10⁵ m/s. With one relaxation time, the current's spin polarisation is 37%, in favour of the minority spin.", "The remaining notes are on the crystal's structure and ground state.", "Learned potentials relaxed some other structures of this formula and put them higher, and DFT didn't calculate them, so one may still be lower."]}, "run_times": {"this_property": ["r²SCAN single point with band energies, 9 runs (12 atoms, 384 k-points, spin-polarised): from 49 s (bands at 60 k-points) to 2.1 min (bands at 320 k-points) on 16 vCPUs (AMD EPYC), summing to 10 min.", "BoltzTraP2, band interpolation and Boltzmann transport, 4 runs (12 atoms): from 13 s (38 bands, 60 irreducible k-points) to 20 s (40 bands, 900 irreducible k-points) on 4 vCPUs (AMD EPYC), summing to 65 s.", "Together these used 2.9 vCPU-hours."]}}